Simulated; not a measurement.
{"title": "The resistivity that dilute C adds to RhSi (B20)", "method": "Plane-wave PAW DFT in our DFT code, at 570 eV with a Fermi–Dirac smearing of 0.1 eV. In a small cell of 64 sites, r²SCAN relaxed each defect from one or more shaken starts with no symmetry, and the lowest end was searched for lower electronic and magnetic states in each functional but LAK, which is run without spin, and only where r²SCAN finds no moment. A moment that gains under 0.01 eV is dropped. That form, and up to two within 0.2 eV of it, were then relaxed with their symmetry held in a large cell of 216 sites at the crystal's own lattice, which chose between them. The resistivity is that of a lone defect in the infinite metal, to all orders in the large cell's self-consistent potential (on 3×3×3 k-points), and is averaged over its equivalent sites and orientations. One at.% is one defect for each 100 of the crystal's atoms. At the Rh site, a separate search in that small cell began with the guest in holes beside the empty site, or in the place of an unlike neighbour that had moved onto it. A few of its lowest new ends were further starts, and were ranked in the large cell too. One is taken if it's lower by about 0.02 eV or more. PBEsol, RPBE and LAK take the same structure, scaled to their own volume of the crystal. It's the cold, dilute limit, with no phonons, clusters or Kondo effect, and with no spin–orbit coupling unless that is named.", "our tests": "In our r²SCAN tests on about ten symmetric defects in six good metals, a denser mesh or a smearing of 0.04 eV changed the resistivity by at most 2%, and a cell of half the size by at most 4% (or 5% for one very weak scatterer). On 28 impurities' places, about twice as many fresh starts of the same kinds found nothing lower by more than about 0.01 eV, but other kinds of start often did. The functionals' spread is no bound on the error. Every guest between the sites also had a separate search, which began with it in a host atom's place. That found a lower form for about one in twelve, all in compounds, and their records give that form or tell of it. About half of all the guests between the sites also had a wider search in VASP, which led to a form lower than ours for about 4% of them, so some of the rest probably have one too. Where H, B, C, N, O, F, P, S, Cl or Ar stands for a host atom, it was also searched from farther off that site. That found a lower form or pair at about one site in five, as their records say. Other guests had that search only in a few roomy hosts. About 600 of the searched sites also had a wider search in VASP, which led to a still lower form or pair at about 4% of them, so some of the rest probably have one too.", "lab check": "This method passed its lab check on elemental metals. The main method differed from the measured residual resistivities of 67 solutes and vacancies, in 12 elemental metals, by 30% on average, where our limit for passing is 35%. The 6 vacancies were off by a factor of 1.6 on average (5 too high), and the 12 solutes in cobalt by a factor of 1.6 on average (11 too low). The worst was a magnetic solute, too low by a factor of 4.9 in r²SCAN, but within a quarter in three other functionals. The main method differed from 6 less certain values, among them Ru's only two, by a factor of 2.3 on average. We found no measurement for Rh, Ir or a compound.", "host": {"formula": "RhSi", "structure": "B20", "space group": "P2_13 (198)", "a, b and c in r²SCAN, Å": [4.683, 4.683, 4.683]}, "defects": [{"defect": "C between the sites", "the added resistivity in the dilute limit, in µΩ·cm per at.%, as a mean over directions": {"r²SCAN": 248.0, "PBEsol": 253.0, "RPBE": 224.0, "LAK": 245.0}, "the methods' range, as % of their mean": 12, "that resistivity from the small cell, in r²SCAN": {"relaxed": 345.0}, "the relaxed defect, in r²SCAN": {"nearest atoms' distances from it, Å (and those of their sites in the perfect crystal)": ["1 Si at 1.78 (1.35)", "1 Si at 1.82 (1.65)", "1 Rh at 1.98 (1.69)", "1 Rh at 2.13 (1.98)", "1 Rh at 2.20 (2.21)"], "largest move of a host atom, Å": 0.47, "swelling of the crystal at a fixed number of sites, Å³, from the stress": 11.0, "Bader charge, e": -1.87, "host atoms' median Bader charges, e": {"Si": 0.81, "Rh": -0.82}}, "search": {"starts": 7, "of which ended in this form": 7}, "doubts": ["Some of these results are doubtful; see the notes after them."], "notes_on_the_results": {"doubts": ["Defects add very much in this crystal, as they do in semimetals. The value is only the slope at vanishing concentration, with the pure, cold crystal's Fermi level. A whole at.% would shift and blur the bands, and may add far less, as it may at room temperature.", "The small cell's value is 39% higher, so the large one's may not have converged.", "In r²SCAN, PBEsol, RPBE and LAK the program warns that the defect's disturbance fills the supercell."]}}, {"defect": "C bound to a vacancy on the Si site", "the added resistivity in the dilute limit, in µΩ·cm per at.%, as a mean over directions": {"r²SCAN": 95.6, "PBEsol": 89.0, "RPBE": 101.0, "LAK": 101.0}, "the methods' range, as % of their mean": 12, "that resistivity from the small cell, in r²SCAN": {"relaxed": 96.9, "with the host's atoms left on their sites": 185.0}, "the relaxed defect, in r²SCAN": {"nearest atoms' distances from it, Å (and those of their sites in the perfect crystal)": ["1 Rh at 1.95 (2.11)", "1 Rh at 1.98 (1.86)", "1 Rh at 2.00 (2.09)", "1 Si at 2.03 (1.87)"], "largest move of a host atom, Å": 0.17, "distance from the site's middle, Å": 1.07, "swelling of the crystal at a fixed number of sites, Å³, from the stress": 1.7, "Bader charge, e": -0.87, "host atoms' median Bader charges, e": {"Si": 0.81, "Rh": -0.81}}, "search": {"starts": 7, "of which ended in this form": 3, "next lowest ends, in r²SCAN": [{"eV higher, in the large cell": 0.06, "nearest atoms": {"Rh": 4, "Si": 1}, "shortest distance, Å": 1.98}, {"eV higher, in the small cell": 0.31, "nearest atoms": {"Rh": 4}, "shortest distance, Å": 2.08}, {"eV higher, in the small cell": 0.96, "nearest atoms": {"Rh": 4, "Si": 1}, "shortest distance, Å": 1.89}]}, "doubts": ["Some of these results are doubtful; see the notes after them."], "notes_on_the_results": {"doubts": ["Defects add very much in this crystal, as they do in semimetals. The value is only the slope at vanishing concentration, with the pure, cold crystal's Fermi level. A whole at.% would shift and blur the bands, and may add far less, as it may at room temperature."]}}, {"defect": "C in a hole 2.2 Å from a vacancy on the Rh site", "the added resistivity in the dilute limit, in µΩ·cm per at.%, as a mean over directions": {"r²SCAN": 633.0, "PBEsol": 616.0, "RPBE": 561.0, "LAK": 626.0}, "the methods' range, as % of their mean": 12, "that resistivity from the small cell, in r²SCAN": {"relaxed": 591.0}, "the relaxed defect, in r²SCAN": {"nearest atoms' distances from it, Å (and those of their sites in the perfect crystal)": ["1 Si at 1.77 (1.38)", "1 Si at 1.78 (1.63)", "1 Rh at 1.99 (1.70)", "1 Rh at 2.08 (1.92)"], "largest move of a host atom, Å": 0.46, "distance from the site's middle, Å": 2.25, "swelling of the crystal at a fixed number of sites, Å³, from the stress": 8.2, "Bader charge, e": -1.88, "host atoms' median Bader charges, e": {"Si": 0.81, "Rh": -0.81}}, "search": {"starts": 12, "of which ended in this form": 1, "next lowest ends, in r²SCAN": [{"eV higher, in the large cell": 0.15, "nearest atoms": {"Si": 2, "Rh": 2}, "shortest distance, Å": 1.77}, {"eV higher, in the large cell": 0.26, "nearest atoms": {"Si": 3, "Rh": 2}, "shortest distance, Å": 1.88}, {"eV higher, in the small cell": 0.35, "nearest atoms": {"Si": 4, "Rh": 1}, "shortest distance, Å": 1.83}]}, "doubts": ["Some of these results are doubtful; see the notes after them."], "notes_on_the_results": {"doubts": ["Defects add very much in this crystal, as they do in semimetals. The value is only the slope at vanishing concentration, with the pure, cold crystal's Fermi level. A whole at.% would shift and blur the bands, and may add far less, as it may at room temperature."]}}], "where it sits": {"about": "Each place's energy over the lowest one's, in eV, with any host atom that it replaces returned to the crystal. Vibrations are left out, and this doesn't say how much dissolves. The energies depend on the host's chemical potentials, and are given at the two outer bounds, where one of its own point defects costs nothing. A compound that forms a second phase first can stop an eV or more short of either. A functional is left out if those defects lack it, or if in it they would form by themselves. A place that is lowest at both bounds is lowest at any composition, and otherwise these don't settle it.", "at the bound that is rich in Rh": {"between the sites": {"r²SCAN": 0.84, "PBEsol": 0.85, "RPBE": 0.75}, "bound to a vacancy on the Si site": {"r²SCAN": 0.0, "PBEsol": 0.0, "RPBE": 0.0}, "in a hole 2.2 Å from a vacancy on the Rh site": {"r²SCAN": 2.62, "PBEsol": 2.8, "RPBE": 2.32}}, "at the bound that is rich in Si": {"between the sites": {"r²SCAN": 0.41, "PBEsol": 0.37, "RPBE": 0.41}, "bound to a vacancy on the Si site": {"r²SCAN": 1.75, "PBEsol": 1.84, "RPBE": 1.65}, "in a hole 2.2 Å from a vacancy on the Rh site": {"r²SCAN": 0.0, "PBEsol": 0.0, "RPBE": 0.0}}, "halfway between those": {"between the sites": {"r²SCAN": 0.0, "PBEsol": 0.0, "RPBE": 0.0}, "bound to a vacancy on the Si site": {"r²SCAN": 0.25, "PBEsol": 0.31, "RPBE": 0.24}, "in a hole 2.2 Å from a vacancy on the Rh site": {"r²SCAN": 0.68, "PBEsol": 0.79, "RPBE": 0.58}}}, "series": ["The resistivity of C between the sites in conductors for wiring (those whose own defects typically add over 60 µΩ·cm per at.%)", "The resistivity of foreign atoms between the sites of RhSi (B20)", "The resistivity of C in place of an atom in conductors for wiring (those whose own defects typically add over 60 µΩ·cm per at.%)", "The resistivity of foreign atoms on the Si site of RhSi (B20)", "The resistivity of foreign atoms on the Rh site of RhSi (B20)"], "structures, in r²SCAN": {"crystal": {"primitive vectors, Å": [[4.6832, 0.0, 0.0], [0.0, 4.6832, 0.0], [0.0, 0.0, 4.6832]], "atoms, Å": ["Si 0.7399 1.6017 3.0815", "Si 1.6017 3.0815 0.7399", "Si 3.0815 0.7399 1.6017", "Si 3.9433 3.9433 3.9433", "Rh 3.9685 3.0563 1.6269", "Rh 3.0563 1.6269 3.9685", "Rh 1.6269 3.9685 3.0563", "Rh 0.7147 0.7147 0.7147"], "supercell, in primitive vectors": [[3, 0, 0], [0, 3, 0], [0, 0, 3]]}, "C between the sites": {"place in the crystal, Å": [-0.679, 1.482, 2.241], "nearest atoms, from there": ["C 0 0 0", "Si -1.072 -1.086 -0.917", "Si 1.513 0.15 0.991", "Rh -0.024 1.82 -0.792", "Rh -1.019 0.18 1.866", "Rh 1.398 -0.723 -1.54", "Si -0.076 -2.273 1.735", "Si -0.063 2.489 1.743", "Rh -0.947 0.149 -3.005", "Si 2.34 1.662 -1.525", "Rh -0.024 -3.188 -0.629", "Si -2.393 1.625 -1.526", "Rh 2.311 -2.199 0.823", "Si -3.256 0.113 0.85", "Rh -2.396 -2.242 0.84", "Rh 2.262 2.467 0.824", "Rh -2.342 2.487 0.802", "Rh 1.395 -0.786 3.184", "Rh -3.296 -0.757 -1.534", "Si -0.047 -2.243 -3.012", "Si 3.762 -0.73 -0.634", "Si -0.062 2.529 -3.083", "Si 1.43 0.136 -3.863", "Si 2.29 -3.094 -1.498", "Rh 3.774 0.14 1.742", "Si -0.964 4.03 -0.648", "Si 2.284 1.608 3.21"]}, "C bound to a vacancy on the Si site": {"place in the crystal, Å": [0.74, 1.602, 3.081], "nearest atoms, from there": ["C -0.479 -0.8 0.52", "Rh 0.783 -2.185 -0.023", "Rh -2.294 -0.025 0.84", "Rh 2.363 0.019 0.9", "Rh -1.469 1.465 -1.484", "Rh 0.068 -0.878 2.416", "Rh -0.066 -0.916 -2.45", "Rh 0.929 2.46 -0.052", "Si 0.826 1.433 -2.263", "Si -1.414 2.313 0.812", "Si 2.294 -0.818 -1.464", "Si 0.882 1.493 2.282", "Si -2.327 -0.857 -1.513", "Si -1.594 -2.462 0.886", "Rh -1.45 1.437 3.214", "Rh 3.236 1.452 -1.449", "Rh -1.455 -3.271 -1.448", "Si 3.196 -2.308 0.855", "Si 0.849 -3.187 -2.354", "Si 3.2 2.341 0.862", "Si -2.361 -0.856 3.237", "Si 2.388 -0.843 3.227", "Si 0.88 -3.223 2.39", "Rh 2.314 0.032 -3.792", "Rh -3.777 2.342 -0.016", "Rh -0.025 3.802 2.322", "Rh -3.809 -2.334 -0.037"]}, "C in a hole 2.2 Å from a vacancy on the Rh site": {"place of the site that lost its atom, Å": [3.969, 3.056, 1.627], "nearest atoms, from there": ["C -0.783 1.586 1.398", "Si -0.846 -2.277 0.027", "Si 0.307 0.572 2.347", "Si 1.429 -1.44 1.373", "Si 2.301 -0.016 -0.849", "Si -0.005 0.887 -2.404", "Si -0.851 2.459 -0.147", "Si -2.501 -0.008 -0.908", "Rh -0.928 -1.312 -2.187", "Rh 1.393 -2.298 -0.911", "Rh 1.416 2.265 -0.97", "Rh -0.922 -1.459 2.307", "Rh 2.42 0.905 1.38", "Rh -2.581 0.739 1.408", "Si 1.446 -1.426 -3.208", "Si 1.485 3.226 1.458", "Si -3.285 -1.548 1.44", "Rh -3.23 2.342 -0.862", "Rh -2.357 0.905 -3.268", "Rh -0.904 3.266 -2.385", "Rh 2.367 0.905 -3.283", "Rh -3.301 -2.384 -0.923", "Rh -0.964 3.384 2.436", "Si -0.033 -3.776 -2.354", "Si 3.806 -2.32 -0.028", "Si -0.013 -3.81 2.316", "Si -2.394 0.006 3.778", "Rh 1.462 2.353 3.777", "Si -3.249 3.266 1.46", "Si -0.877 2.36 4.641"]}}, "run_times": ["r²SCAN relaxation of the perfect crystal in our DFT code (8 atoms): 20 s on 8 vCPUs (AMD EPYC).", "r²SCAN relaxations from several starts, without symmetry, in our DFT code, 4 runs (64 to 65 atoms): 684 to 3,140 s each on 16 vCPUs (AMD EPYC 9755, Intel Xeon 6975P-C, Intel Xeon Platinum 8488C).", "r²SCAN search for lower electronic states in our DFT code, 3 runs (64 to 65 atoms): 392 to 870 s each on 16 vCPUs (AMD EPYC, AMD EPYC 9755).", "PBEsol stresses of the perfect crystal, for its volume, in our DFT code (8 atoms): 34 s on 8 vCPUs (AMD EPYC).", "PBEsol search for lower electronic states in our DFT code, 3 runs (64 to 65 atoms): 283 to 439 s each on 16 vCPUs (AMD EPYC, AMD EPYC 9755, Intel Xeon 6975P-C).", "RPBE stresses of the perfect crystal, for its volume, in our DFT code (8 atoms): 33 s on 8 vCPUs (AMD EPYC).", "RPBE search for lower electronic states in our DFT code, 3 runs (64 to 65 atoms): 317 to 544 s each on 16 vCPUs (Intel Xeon, Intel Xeon Platinum 8488C).", "r²SCAN relaxation in our DFT code, in which at least one calculation stopped for want of memory, 7 runs: 288 to 3,212 s each on 16 vCPUs (AMD EPYC, Intel Xeon, Intel Xeon 6975P-C, Intel Xeon Platinum 8488C).", "r²SCAN relaxation in our DFT code, 7 runs (216 to 217 atoms): 27 to 39 s each on one H100.", "r²SCAN residual resistivity in our DFT code, 6 runs (64 to 217 atoms): 231 to 1,068 s each on 16 vCPUs (AMD EPYC, AMD EPYC 9755, Intel Xeon, Intel Xeon 6975P-C).", "PBEsol residual resistivity in our DFT code, in which at least one calculation stopped for want of memory, 2 runs: 498 to 683 s each on 16 vCPUs (AMD EPYC 9755, Intel Xeon).", "PBEsol residual resistivity in our DFT code, 2 runs (216 to 217 atoms): 59 to 63 s each on one H100.", "RPBE residual resistivity in our DFT code, in which at least one calculation stopped for want of memory, 2 runs: 450 to 1,228 s each on 16 vCPUs (Intel Xeon, Intel Xeon Platinum 8124M).", "RPBE residual resistivity in our DFT code, 2 runs (216 to 217 atoms): 35 to 68 s each on one H100.", "LAK stresses of the perfect crystal, for its volume, in our DFT code (8 atoms): 30 s on 8 vCPUs (AMD EPYC).", "LAK residual resistivity in our DFT code, in which at least one calculation stopped for want of memory, 2 runs: 426 to 445 s each on 16 vCPUs (AMD EPYC, Intel Xeon).", "LAK residual resistivity in our DFT code, 2 runs (216 to 217 atoms): 41 to 47 s each on one H100.", "r²SCAN single point on the perfect supercell in our DFT code, 2 runs (64 to 216 atoms): 19 to 53 s each on 16 vCPUs (AMD EPYC).", "PBEsol single point on the perfect supercell in our DFT code (216 atoms): 47 s on 16 vCPUs (AMD EPYC).", "RPBE single point on the perfect supercell in our DFT code (216 atoms): 34 s on 16 vCPUs (AMD EPYC).", "r²SCAN stresses of the perfect crystal, for its volume, in our DFT code (8 atoms): 42 s on 8 vCPUs (AMD EPYC).", "r²SCAN residual resistivity in our DFT code, in which at least one calculation stopped for want of memory: 1,022 s on 16 vCPUs (AMD EPYC 9755).", "r²SCAN residual resistivity in our DFT code (216 atoms): 33 s on one H100.", "PBEsol residual resistivity in our DFT code (216 atoms): 795 s on 16 vCPUs (Intel Xeon).", "RPBE residual resistivity in our DFT code (216 atoms): 1,153 s on 16 vCPUs (AMD EPYC 9755).", "LAK residual resistivity in our DFT code (216 atoms): 1,163 s on 16 vCPUs (Intel Xeon)."]}